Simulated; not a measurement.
{"formula": "Zr6ZnAl", "space_group": "P4/mmm", "property": "orbital make-up of the electronic states", "method": {"name": "r²SCAN, with Löwdin's projections of the states", "program": "our DFT code", "known_error": "In our tests on 61 crystals, our DFT code and VASP agreed within 0.05 eV on a centre and 1 point on a share nine times in ten, but another choice of orbitals often changes a share by 10 to 60% of itself, and typically moves a centre by 0.1 eV, or by 0.3 for an early metal's d and 0.7 for a metal's p."}, "notes": ["Our DFT code projects the states on free atoms' orbitals, made orthogonal by Löwdin's method, and our own script averages over energy, so counts and shares are approximate.", "A shell's centre is the mean energy of the middle 80% of its filled states, over all its element's atoms, and its marks are the means around their 10% and 90% points. Its count includes its share of the bonds, so a formally empty shell has one too.", "In our tests against measurement (in arXiv:1505.05245 and arXiv:2007.11150), r²SCAN put the d states of Zn and Cd 1.6 to 3.2 eV too high.", "Energies are from the Fermi level, and states are counted down to −17 eV. A shell may have gaps between its marks, so its centre is a mean and needn't be a level. Weight in a distant band can pull a mark far out, and the centre too.", "Densities of states are of both spins, and are converged to about 5%, except beside narrow peaks and in dips. Those at the Fermi level are averaged over about 0.1 eV, so beside a steep edge they take in its tail.", "The rest of the states lies in shells that aren't named, such as most elements' outer s, or in no orbital, as between the atoms. Most metals' empty p shells aren't projected on, so their neighbours' counts and shares take in part of that weight."], "structure": {"cell": {"a": 4.363, "c": 8.713}, "sites": [["Zr", "1a", 0, 0, 0], ["Zr", "1b", 0, 0, 0.5], ["Zr", "4i", 0, 0.5, 0.2493], ["Zn", "1c", 0.5, 0.5, 0], ["Al", "1d", 0.5, 0.5, 0.5]], "relaxed_in": "r²SCAN", "starting_structure": "a guess, made by putting other elements into a known structure and scaling its cell"}, "values": {"filled_shells": {"Zr 4d": {"electrons_per_atom": 3.2, "centre_eV": -1.42, "lower_mark_eV": -3.4, "upper_mark_eV": -0.3}, "Zn 3d": {"electrons_per_atom": 9.9, "centre_eV": -6.79, "lower_mark_eV": -6.8, "upper_mark_eV": -6.7}, "Al 3p": {"electrons_per_atom": 2.5, "centre_eV": -2.15, "lower_mark_eV": -3.6, "upper_mark_eV": -0.7}}, "states_at_the_fermi_level_per_eV_per_atom": 0.88, "mean_states_per_eV_per_atom_in_ranges_from_the_fermi_level": {"−1.5 to 0 eV": 1.07, "−0.3 to 0 eV": 0.79, "0 to 0.3 eV": 0.66, "0 to 1.5 eV": 0.92}, "shares_at_the_fermi_level_percent": {"Zr 4d": 87, "Al 3p": 2, "the rest": 11}, "states_at_the_fermi_level_per_eV_per_atom_of_its_element": {"Zr 4d": 1.02, "Zn 3d": 0.016, "Al 3p": 0.15}}, "ground_state": {"method": "r²SCAN", "program": "our DFT code", "energy_above_hull_meV_per_atom": 11, "magnetic_order": "none"}, "notes_on_the_results": {"notes": ["Within 1.5 eV of the Fermi level the density of states, per eV and atom and averaged over about 0.1 eV, is highest (1.53) at +0.75 eV. It stays above half of that from +0.43 to +1.23 eV. Within 1.5 eV of the Fermi level it is lowest (0.30) at the upper end of that range."]}, "run_times": {"this_property": ["Our DFT code, r²SCAN single point with density of states (8 atoms, 256 k-points, 1,800-point k-mesh for the density of states): 11 s on 16 vCPUs (AMD EPYC)."]}}